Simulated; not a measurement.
{"formula": "C8H18N3OP", "space_group": "P-1", "property": "band gap", "method": {"name": "HSE06, without phonons or spin–orbit coupling, but for the values that name the coupling", "program": "dft", "known_error": "In our tests on crystals of molecules or rare-gas atoms, HSE06's gap was 2 to 4.6 eV narrower than our G₀W₀'s and 3.8 narrower than one measured band gap, though 0.3 above one edge of absorption."}, "notes": ["Coordinates of k are in the reciprocal axes of the conventional cell."], "values": {"band_gap_eV": 6.56, "gap_type": "indirect, but nearly direct", "valence_top_at": "zone-boundary point k = (0.5, −0.5, 0)", "conduction_bottom_at": "Γ", "least_direct_gap_eV": 6.59, "least_direct_gap_at": "Γ", "band_gap_with_spin_orbit_eV": 6.56}, "structure": {"cell": {"a": 5.212, "b": 9.413, "c": 11.147, "alpha": 95.77, "beta": 96.79, "gamma": 102.12}, "sites": [["C", "2i", 0.0406, 0.3108, 0.4649], ["C", "2i", 0.091, 0.4449, 0.8171], ["C", "2i", 0.1824, 0.2248, 0.3844], ["C", "2i", 0.2098, 0.3181, 0.8485], ["C", "2i", 0.2516, 0.3053, 0.9827], ["C", "2i", 0.2759, 0.098, 0.4292], ["C", "2i", 0.3323, 0.3112, 0.298], ["C", "2i", 0.3843, 0.2619, 0.7675], ["H", "2i", 0.0519, 0.4434, 0.7187], ["H", "2i", 0.0477, 0.7548, 0.4688], ["H", "2i", 0.0966, 0.5623, 0.1466], ["H", "2i", 0.0613, 0.2776, 0.0166], ["H", "2i", 0.1152, 0.6536, 0.5906], ["H", "2i", 0.179, 0.4088, 0.514], ["H", "2i", 0.1956, 0.349, 0.2333], ["H", "2i", 0.2223, 0.5498, 0.8568], ["H", "2i", 0.2198, 0.9593, 0.9665], ["H", "2i", 0.2457, 0.0705, 0.5195], ["H", "2i", 0.361, 0.4104, 0.033], ["H", "2i", 0.4101, 0.9624, 0.8531], ["H", "2i", 0.3614, 0.2221, 1.0036], ["H", "2i", 0.4438, 0.2466, 0.2469], ["H", "2i", 0.4472, 0.0702, 0.3937], ["H", "2i", 0.4305, 0.3147, 0.6879], ["H", "2i", 0.4704, 0.408, 0.3491], ["H", "2i", 0.4649, 0.7902, 0.192], ["P", "2i", 0.0038, 0.016, 0.7962], ["O", "2i", 0.234, 0.9867, 0.1407], ["N", "2i", 0.0315, 0.0745, 0.3424], ["N", "2i", 0.107, 0.185, 0.7611], ["N", "2i", 0.2214, 0.9462, 0.8744]], "relaxed_in": "r²SCAN+rVV10", "starting_structure": "a measured one from the Crystallography Open Database"}, "ground_state": {"method": "r²SCAN+rVV10", "program": "dft", "energy_above_hull_meV_per_atom": 145, "band_gap_eV": 5.48, "magnetic_order": "none"}, "notes_on_the_results": {"notes": ["Spin–orbit coupling doesn't change the gap in r²SCAN on this structure, and so is taken not to change HSE06's.", "The remaining notes are on the crystal's structure and ground state.", "Its volume ends 8% smaller than in the measured structure from which it began. The calculation leaves out thermal and zero-point expansion."]}, "run_times": {"this_property": ["HSE06 single point with band energies (62 atoms, 12 k-points, bands at 4 k-points): 26 s on 16 vCPUs (AMD EPYC).", "r²SCAN single point, 2 runs (62 atoms): 7 s (20 k-points) and 18 s (84 k-points) on 16 vCPUs (AMD EPYC).", "r²SCAN single point with band energies, 2 runs (62 atoms, 20 k-points): 12 s (bands at 30 k-points) and 22 s (bands at 98 k-points) on 16 vCPUs (AMD EPYC).", "r²SCAN+SOC single point with band energies (62 atoms, 20 k-points, with a search for the band edges over many further k-points): 23 s on 16 vCPUs (AMD EPYC).", "Together these used 29 vCPU-minutes.", "Of these, the runs added for a study of the band edges with spin–orbit coupling (methods run: r²SCAN, r²SCAN+SOC) used 22 vCPU-minutes.", "A calculation may also rest on runs that weren't added for it."]}}